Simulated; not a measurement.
{"formula": "SrNi4P3", "space_group": "P4/mmm", "property": "plasma frequency and Fermi velocity", "method": {"name": "r²SCAN", "program": "The DFT code and BoltzTraP2 26.3.1", "known_error": "In our tests on 28 metals, its plasma frequencies missed the measured ones by 13% in the median and were mostly too high, most of all in the magnets Fe and FeSn, at 1.7 and 2.6 times the measured."}, "notes": ["BoltzTraP2 interpolated the bands from 400 irreducible k-points. The sums over the Fermi surface are at 300 K, without spin–orbit coupling. The plasma frequency is Drude's, unscreened. All electrons are taken to have one mean free path λ, which isn't calculated. Correlations that make electrons heavier are left out."], "structure": {"cell": {"a": 3.734, "c": 8.586}, "sites": [["Sr", "1a", 0, 0, 0], ["Ni", "4i", 0, 0.5, 0.3487], ["P", "1b", 0, 0, 0.5], ["P", "2h", 0.5, 0.5, 0.2096]], "relaxed_in": "r²SCAN", "starting_structure": "a calculated one from the Alexandria database"}, "values": {"plasma_frequency_eV": 4.65, "rms_fermi_velocity_1e5_m_per_s": 4.58, "resistivity_times_mean_free_path_1e-16_ohm_m2": 10.7, "lowest_plasma_frequency_eV": 1.96, "highest_plasma_frequency_eV": 5.53, "resistivity_times_mean_free_path_along_best_axis_1e-16_ohm_m2": 7.66, "resistivity_times_mean_free_path_along_worst_axis_1e-16_ohm_m2": 52.8}, "ground_state": {"method": "r²SCAN", "program": "dft", "energy_above_hull_meV_per_atom": 38, "magnetic_order": "none"}, "notes_on_the_results": {"notes": ["The plasma frequency is 5.53 eV in the ab plane and 1.96 along c, with a root mean square of 4.65. On their own k-mesh, these sums have 0.59 states per eV and atom at the Fermi level.", "The resistivity times λ is 7.66 × 10⁻¹⁶ Ω m² in the ab plane and 52.8 along c, with a harmonic mean of 10.7."]}, "run_times": {"this_property": ["r²SCAN single point with band energies, 2 runs (8 atoms, 384 k-points): 9 s (bands at 72 k-points) and 10 s (bands at 165 k-points) on 4 vCPUs (AMD EPYC).", "r²SCAN single point with band energies, 3 runs (8 atoms, 384 k-points): from 8 s (bands at 400 k-points) to 9 s (bands at 320 k-points) on 16 vCPUs (AMD EPYC), summing to 26 s.", "BoltzTraP2, band interpolation and Boltzmann transport, 3 runs (8 atoms, 6 bands): from 3 s (72 irreducible k-points) to 6 s (400 irreducible k-points) on 4 vCPUs (AMD EPYC), summing to 12 s.", "Together these used 9.0 vCPU-minutes."]}}